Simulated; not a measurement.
{"title": "The residual resistivity of RhAl (CsCl type) with O between the sites, 11.8 for each 100 of all its sites", "composition, at.%": {"Rh": 44.7, "Al": 44.7, "O": 10.5}, "the perfect crystal": "RhAl (CsCl type), Pm-3m (221)", "series": ["The residual resistivity of RhAl (CsCl type) with O between the sites", "The residual resistivity of RhAl (CsCl type) with defects, about 12 for each 100 of all the crystal's sites", "The residual resistivity of conductors with O between the sites, about 12 for each 100 of all the crystal's sites"], "method": "The Kubo–Greenwood formula, summed by our own script on the levels and velocities of plane-wave PAW DFT in VASP 6.6.1, in r²SCAN, PBEsol and LDA, all on structures that PBEsol relaxed at 520 eV on 2×2×2 k-points. Each method has one self-consistent run on each cell, on 8 other inequivalent k-points, at 400 eV, with a Gaussian smearing of 0.1 eV and the PBE PAW datasets O, Al and Rh. The runs have no spin, and no moments were tried. A periodic cell conducts perfectly by itself, so each one's conductivity, as a mean over directions, was summed with an added scattering rate η of 0.1 to 0.5 eV (a Lorentzian's half width), and fitted to 1/(ρ + aη) + cη. The result is the cells' mean ρ, and the extrapolation is our own. The atoms are at rest, so it leaves out phonons, as well as grain boundaries, surfaces, spin–orbit coupling and localisation beyond the cell.", "structures found by": "Three supercells of different shapes each had 106 Rh and 106 Al sites. In each, 25 O atoms were put at random, but at least 2.45 Å apart, on images of one place. That place is the lowest that the learned potential PET-MAD found for a lone one, by relaxing it from 4 holes and points between neighbours. Each cell was shaken and relaxed on PET-MAD, and PBEsol then relaxed its atoms and its cell. The disorder is frozen in, and wasn't annealed. We didn't calculate whether the crystal would hold so much, or would hold it in this form, so a real film may instead have other defects, clusters or a second phase.", "our tests": "We compared about 680 of our results with about 3 defects for each 100 sites, in PBEsol, with the dilute limit by another method and program, which they needn't match exactly. In hosts with ample carriers, about 530 defects with no spin gave a median of 0.99 times that limit, with four fifths between 0.78 and 1.22 times, and all between 0.3 and 2.5. Another 70 weak scatterers, whose limit is under 5 µΩ·cm, gave 0.8 to 2.3 times, and 34 that were run with spin 0.2 to 1.9. In semimetals and other hosts with few carriers, 46 gave 0.1 to 3.3 times. That leaves out the cases that we call unresolved and ten whose guests lay in another place, and no larger amount was compared. The functionals share these errors, so their spread is no bound on them.", "lab check": "This method narrowly passed its lab check on crystals. r²SCAN (or PBEsol, for three with moments) was off by a factor of 1.32 on average, where our limit for passing is 1.35, against the measured residual resistivities of 21 crystals with 2 to 26% of vacancies or solutes. It gave 0.6 to 1.3 times the measured value, but 3.5 times for one nitride whose perfect crystal is unstable. It put in the right order all ten pairs that differ only in amount, and whose measured values differ by over 20%. None had interstitials or exchanged atoms, and none was of NiAl, TiN, Ru, Mo, Rh or Ir.", "doubts": ["Some of these results are doubtful; see the notes after them."], "results": {"r²SCAN": {"the residual resistivity, in µΩ·cm": 242, "the same from each cell alone, µΩ·cm": [241, 238, 246], "the same from η of 0.2 to 0.6 eV, µΩ·cm": 241, "the same for the perfect crystal, which should give zero, µΩ·cm": 0.7, "states at the Fermi level, per eV and atom": 0.29, "the perfect crystal's states there": 0.23}, "PBEsol": {"the residual resistivity, in µΩ·cm": 233, "the same from each cell alone, µΩ·cm": [232, 227, 240], "the same from η of 0.2 to 0.6 eV, µΩ·cm": 232, "the same for the perfect crystal, which should give zero, µΩ·cm": 0.7, "states at the Fermi level, per eV and atom": 0.31, "the perfect crystal's states there": 0.25}, "LDA": {"the residual resistivity, in µΩ·cm": 232, "the same from each cell alone, µΩ·cm": [231, 227, 240], "the same from η of 0.2 to 0.6 eV, µΩ·cm": 231, "the same for the perfect crystal, which should give zero, µΩ·cm": 0.7, "states at the Fermi level, per eV and atom": 0.31, "the perfect crystal's states there": 0.25}}, "the methods' range, as % of their mean": 4, "the resistivity over the number of defects for each 100 of all the sites, µΩ·cm": {"r²SCAN": 21, "PBEsol": 20, "LDA": 20}, "the relaxed cells, in PBEsol": {"density, g/cm³": 7.71, "the perfect crystal's density, g/cm³": 8.22, "swelling over the perfect crystal with as many sites, % by volume (unsure by 0.5 points or more)": 9.7, "a guest's mean number of host atoms within 1.25 times its distance from the second nearest": {"Al": 2.1, "Rh": 2.0}, "the largest principal strain of any cell against the perfect crystal, at equal volumes, % (unsure by up to 2 points)": 1.5, "rms move of the atoms from their sites, Å": 0.24, "shortest and typical distance from an atom of the first element to the nearest of the second, Å": {"O–O": [2.38, 2.62], "O–Al": [1.76, 1.8], "O–Rh": [2.01, 2.08], "Al–Al": [2.69, 2.91], "Al–Rh": [2.32, 2.47], "Rh–Rh": [2.64, 2.84]}}, "the first cell": {"vectors, Å": [[-0.007, -12.092, 6.145], [3.19, -6.084, -12.37], [15.379, 2.984, 2.977]], "atoms, Å": [["O", 10.63, -4.51, -6.01], ["O", 1.72, -10.74, 3.05], ["O", 10.22, -9.14, -1.47], ["O", 10.99, -9.11, 0.97], ["O", 13.43, -4.61, 2.97], ["O", 6.21, -1.07, -1.4], ["O", 5.57, -8.94, 4.5], ["O", 4.81, -12.76, -3.22], ["O", 14.02, -14.66, -3.38], ["O", 13.04, -3.19, -4.71], ["O", 13.08, -5.95, -4.67], ["O", 6.12, -1.51, 1.08], ["O", 15.31, -3.66, 1.36], ["O", 8.05, -5.26, -6.08], ["O", 10.19, 0.36, 1.12], ["O", 15.92, -6.11, 1.45], ["O", 13.76, -3.01, -0.97], ["O", 6.31, -10.94, -4.6], ["O", 8.56, -1.35, 0.1], ["O", 10.72, -9.04, 6.65], ["O", 7.76, -6.09, -8.38], ["O", 4.19, -10.6, 3.01], ["O", 4.34, -6.04, -10.72], ["O", 13.72, -0.24, -0.91], ["O", 7.85, -9.03, -2.55], ["Al", 4.78, -10.54, -7.78], ["Al", 4.7, -16.37, -4.68], ["Al", 4.65, -13.58, -4.82], ["Al", 4.72, -13.63, -1.59], ["Al", 4.54, -10.51, -4.71], ["Al", 4.53, -10.55, -1.55], ["Al", 4.67, -10.63, 1.29], ["Al", 4.5, -10.43, 4.76], ["Al", 4.81, -7.55, -7.73], ["Al", 4.68, -7.57, -4.68], ["Al", 4.56, -7.57, -1.55], ["Al", 4.56, -7.53, 1.46], ["Al", 4.53, -7.43, 4.56], ["Al", 4.71, -4.51, -7.73], ["Al", 4.66, -4.58, -4.63], ["Al", 4.67, -4.65, -1.63], ["Al", 4.6, -4.58, 1.52], ["Al", 7.83, -10.6, -7.8], ["Al", 4.66, -13.69, 1.42], ["Al", 4.54, -1.69, -1.59], ["Al", 4.4, -1.53, 1.44], ["Al", 7.7, -16.6, -4.63], ["Al", 7.74, -13.52, -4.54], ["Al", 7.8, -13.64, -1.5], ["Al", 8.07, -10.57, -4.77], ["Al", 7.83, -10.51, -1.44], ["Al", 7.67, -10.7, 1.44], ["Al", 7.39, -10.37, 4.4], ["Al", 7.92, -7.75, -7.73], ["Al", 7.85, -7.57, -4.74], ["Al", 7.66, -7.54, -1.49], ["Al", 7.71, -7.47, 1.53], ["Al", 7.6, -7.49, 4.51], ["Al", 10.79, -13.47, -4.7], ["Al", 7.76, -4.41, -7.68], ["Al", 7.7, -4.55, -4.47], ["Al", 7.68, -4.64, -1.6], ["Al", 7.66, -4.64, 1.57], ["Al", 10.87, -10.65, -7.78], ["Al", 7.71, -13.65, 1.44], ["Al", 7.91, -1.54, -1.62], ["Al", 7.79, -1.51, 1.72], ["Al", 11.01, -7.74, -7.86], ["Al", 10.74, -16.55, -4.66], ["Al", 10.78, -13.53, -1.61], ["Al", 11.03, -10.63, -4.84], ["Al", 11.04, -10.71, -1.68], ["Al", 10.88, -10.82, 1.4], ["Al", 10.97, -10.61, 4.29], ["Al", 11.17, -7.59, -4.7], ["Al", 10.8, -7.46, -1.45], ["Al", 10.71, -7.48, 1.62], ["Al", 10.77, -7.67, 4.56], ["Al", 13.95, -13.49, -4.84], ["Al", 10.92, -4.49, -7.81], ["Al", 10.69, -4.59, -4.25], ["Al", 10.67, -4.6, -1.4], ["Al", 10.77, -4.65, 1.54], ["Al", 10.84, -4.58, 4.55], ["Al", 10.82, -1.54, -4.67], ["Al", 10.79, -1.33, -1.66], ["Al", 10.7, -1.53, 1.65], ["Al", 14.06, -7.61, -7.86], ["Al", 10.94, 1.85, 1.85], ["Al", 14.09, -13.61, -1.81], ["Al", 14.02, -10.63, -4.8], ["Al", 14.03, -10.62, -1.78], ["Al", 13.97, -10.64, 1.33], ["Al", 13.99, -10.7, 4.4], ["Al", 14.06, -7.55, -4.8], ["Al", 13.95, -7.59, -1.79], ["Al", 13.96, -7.62, 1.41], ["Al", 13.92, -7.7, 4.6], ["Al", 13.95, -7.56, 7.53], ["Al", 14.14, -4.57, -7.76], ["Al", 14.23, -4.54, -4.82], ["Al", 14.0, -4.61, -1.87], ["Al", 13.72, -4.51, 1.2], ["Al", 13.9, -4.49, 4.71], ["Al", 17.03, -10.57, -4.77], ["Al", 14.01, -1.6, -4.88], ["Al", 14.07, -1.59, -2.05], ["Al", 13.79, -1.4, 1.51], ["Al", 13.93, -1.45, 4.59], ["Al", 14.03, 1.4, 1.39], ["Al", 17.24, -4.59, -7.81], ["Al", 17.11, -13.58, -1.66], ["Al", 16.99, -10.59, -1.74], ["Al", 16.95, -10.61, 1.32], ["Al", 1.58, -13.72, 1.42], ["Al", 17.09, -7.57, -4.8], ["Al", 16.99, -7.6, -1.8], ["Al", 1.57, -10.61, -1.62], ["Al", 1.63, -10.7, 1.29], ["Al", 1.59, -10.41, 4.79], ["Al", 17.11, -4.61, -4.8], ["Al", 17.15, -4.63, -1.86], ["Al", 1.58, -7.55, -1.6], ["Al", 1.52, -7.47, 1.56], ["Al", 4.69, -13.56, -7.76], ["Al", 17.05, -1.52, -4.82], ["Al", 1.74, -4.49, -4.8], ["Al", 1.65, -4.62, -1.57], ["Al", 1.61, -4.5, 1.57], ["Al", 1.65, -1.63, -1.61], ["Al", 4.78, -7.79, -10.99], ["Rh", 3.22, -12.01, -9.19], ["Rh", 0.2, -12.12, 5.77], ["Rh", 3.16, -15.09, -6.21], ["Rh", 3.12, -15.12, -3.15], ["Rh", 3.18, -12.06, -6.22], ["Rh", 2.87, -12.02, -3.18], ["Rh", 3.11, -12.13, -0.13], ["Rh", 3.16, -12.49, 2.96], ["Rh", 3.31, -9.04, -9.29], ["Rh", 3.29, -9.07, -6.29], ["Rh", 3.06, -9.07, -3.22], ["Rh", 3.08, -9.06, 0.03], ["Rh", 2.96, -8.74, 3.04], ["Rh", 3.17, -6.05, -8.98], ["Rh", 3.22, -6.05, -6.18], ["Rh", 3.18, -6.11, -3.12], ["Rh", 3.07, -6.07, -0.06], ["Rh", 3.08, -5.95, 3.01], ["Rh", 3.16, -3.0, -6.28], ["Rh", 3.19, -3.17, -3.15], ["Rh", 3.14, -3.12, -0.06], ["Rh", 3.17, -0.04, -0.2], ["Rh", 6.2, -15.04, -6.12], ["Rh", 6.25, -15.22, -3.07], ["Rh", 6.23, -12.1, -6.47], ["Rh", 6.67, -12.02, -2.81], ["Rh", 6.17, -12.13, -0.08], ["Rh", 6.25, -12.21, 2.76], ["Rh", 6.31, -9.07, -9.35], ["Rh", 6.32, -8.95, -6.31], ["Rh", 5.84, -9.04, -3.04], ["Rh", 6.06, -9.08, -0.13], ["Rh", 6.29, -9.01, 2.56], ["Rh", 9.15, -14.97, -5.83], ["Rh", 6.11, -6.1, -9.56], ["Rh", 6.01, -6.0, -6.09], ["Rh", 6.2, -6.14, -3.1], ["Rh", 6.12, -6.16, -0.03], ["Rh", 6.12, -6.06, 3.02], ["Rh", 6.12, -3.01, -6.22], ["Rh", 6.17, -3.12, -3.21], ["Rh", 6.13, -3.4, -0.04], ["Rh", 6.18, -3.12, 3.12], ["Rh", 6.08, 0.47, 0.01], ["Rh", 9.22, -15.1, -3.01], ["Rh", 9.31, -12.11, -6.28], ["Rh", 9.45, -11.99, -3.17], ["Rh", 9.3, -12.03, -0.09], ["Rh", 9.25, -12.11, 2.85], ["Rh", 9.41, -9.17, -6.3], ["Rh", 9.7, -9.07, -3.51], ["Rh", 8.96, -9.09, 0.23], ["Rh", 9.18, -9.09, 3.2], ["Rh", 8.73, -8.92, 6.07], ["Rh", 9.69, -6.03, -9.16], ["Rh", 9.77, -6.44, -6.18], ["Rh", 9.21, -6.16, -3.08], ["Rh", 9.21, -6.18, 0.04], ["Rh", 9.22, -6.05, 3.1], ["Rh", 9.3, -2.78, -6.15], ["Rh", 9.14, -3.03, -3.07], ["Rh", 9.12, -3.37, 0.06], ["Rh", 9.25, -3.12, 3.03], ["Rh", 9.12, 0.53, -0.63], ["Rh", 11.98, -15.04, -3.24], ["Rh", 12.45, -12.11, -6.32], ["Rh", 12.45, -12.09, -3.25], ["Rh", 12.5, -12.11, -0.24], ["Rh", 12.41, -12.19, 2.72], ["Rh", 12.55, -9.13, -6.34], ["Rh", 12.6, -9.09, -3.36], ["Rh", 12.73, -9.12, -0.25], ["Rh", 12.53, -9.22, 3.05], ["Rh", 12.67, -9.22, 6.04], ["Rh", 12.53, -6.01, -9.27], ["Rh", 12.58, -6.21, -6.65], ["Rh", 12.16, -6.03, -2.76], ["Rh", 12.36, -6.14, 0.06], ["Rh", 12.32, -6.41, 3.05], ["Rh", 12.32, -6.1, 6.04], ["Rh", 12.55, -2.9, -6.72], ["Rh", 12.01, -3.04, -2.85], ["Rh", 11.94, -2.96, 0.12], ["Rh", 12.35, -2.76, 3.05], ["Rh", 12.02, 0.04, 0.18], ["Rh", 12.42, 0.12, 3.1], ["Rh", 16.08, -15.18, -3.19], ["Rh", 15.58, -12.08, -3.28], ["Rh", 15.5, -12.14, -0.25], ["Rh", 15.52, -12.16, 2.73], ["Rh", 15.54, -9.09, -6.32], ["Rh", 15.54, -9.07, -3.3], ["Rh", 15.48, -9.08, -0.23], ["Rh", 15.47, -9.17, 2.88], ["Rh", 15.42, -9.31, 5.91], ["Rh", 15.66, -6.08, -6.34], ["Rh", 15.67, -6.08, -3.36], ["Rh", 15.45, -6.07, -0.58], ["Rh", 15.4, -6.18, 3.46], ["Rh", 15.27, -5.94, 6.19], ["Rh", 15.64, -3.05, -6.4], ["Rh", 15.73, -3.06, -3.37], ["Rh", 15.83, -3.09, -0.59], ["Rh", 15.46, -2.9, 3.33], ["Rh", 15.71, -0.21, -0.05], ["Rh", 15.45, -0.04, 2.95]]}, "notes_on_the_results": {"doubts": ["A relaxation stopped early, with forces of up to 0.13 eV/Å and pressures of up to 0.1 GPa."]}, "run_times": ["relaxations with the learned potential PET-MAD, and not DFT, 5 runs (55 to 237 atoms): 31 to 257 s each on 4 vCPUs (AMD EPYC).", "PBEsol relaxation, in VASP, 9 runs (212 to 237 atoms): 560 to 10,395 s each on 32 vCPUs (AMD EPYC, Intel Xeon).", "r²SCAN single point with optical matrix elements, in VASP, 6 runs (212 to 237 atoms): 1,160 to 3,995 s each on 32 vCPUs (AMD EPYC, Intel Xeon).", "PBEsol single point with optical matrix elements, in VASP, 6 runs (212 to 237 atoms): 842 to 4,709 s each on 32 vCPUs (AMD EPYC, Intel Xeon).", "LDA single point with optical matrix elements, in VASP, 6 runs (212 to 237 atoms): 1,152 to 2,462 s each on 32 vCPUs (AMD EPYC)."]}